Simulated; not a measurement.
{"formula": "Na2CS3", "space_group": "C2/c", "property": "band gap", "method": {"name": "HSE06, without phonons or spin–orbit coupling, but for the values that name the coupling", "program": "dft", "known_error": "In our tests on 150 semiconductors to which it gave 1 to 4 eV, HSE06 missed the measured gap by 0.3 eV on average, and was up to about 1 eV too narrow in ionic ones."}, "notes": ["HSE06's band edges were sought on its k-mesh, at points where the ground state's bands lie at or near their edges, and where its own levels pointed to a narrower gap. So a place that symmetry doesn't fix is usually taken from those bands, and is only rough.", "Coordinates of k are in the reciprocal axes of the conventional cell."], "values": {"band_gap_eV": 2.21, "gap_type": "indirect", "valence_top_at": "zone-boundary point k = (0.5, 0.5, −0.5)", "conduction_bottom_at": "near k = (0.79, 0, −0.57)", "least_direct_gap_eV": 2.64, "least_direct_gap_at": "near k = (0.8, 0, 0.29)", "band_gap_with_spin_orbit_eV": 2.21}, "structure": {"cell": {"a": 10.006, "b": 6.329, "c": 8.511, "beta": 107.14}, "sites": [["Na", "8f", 0.1293, 0.2013, 0.108], ["C", "4e", 0, 0.5886, 0.25], ["S", "4e", 0, 0.8607, 0.25], ["S", "8f", 0.132, 0.4512, 0.3873]], "relaxed_in": "r²SCAN", "starting_structure": "a calculated one from the Materials Project"}, "ground_state": {"method": "r²SCAN", "program": "dft", "energy_above_hull_meV_per_atom": 98, "band_gap_eV": 1.47, "magnetic_order": "none"}, "notes_on_the_results": {"notes": ["Spin–orbit coupling doesn't change the gap in r²SCAN on this structure, and so is taken not to change HSE06's."]}, "run_times": {"this_property": ["HSE06 single point with band energies (12 atoms, 75 k-points, bands at 7 k-points): 28 s on 16 vCPUs (AMD EPYC).", "r²SCAN+SOC single point with band energies (12 atoms, 42 k-points, with a search for the band edges over many further k-points): 11 s on 16 vCPUs (AMD EPYC).", "Together these used 10 vCPU-minutes.", "Of these, the runs added for a study of the band edges with spin–orbit coupling (methods run: r²SCAN+SOC) used 2.9 vCPU-minutes.", "A calculation may also rest on runs that weren't added for it."]}}